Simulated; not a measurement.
{"formula": "Y3AlO6", "space_group": "Cmc2_1", "property": "point defect", "of": {"defect": "Y vacancy", "site": ["Y", "8b", 0.1927, 0.3941, 0.0447]}, "method": {"name": "HSE06 supercell at one k-point, with the atoms held where r²SCAN left them after a search in PBEsol, and corrected for its size", "program": "VASP 6.6.1, with our DFT code for the band gap and the permittivities, and pydefect 0.10.1 for the correction", "known_error": "This sort of defect wasn't checked systematically, but donors' levels deeper than 0.1 eV were 0.3 eV from measured ones on average, and anion vacancies' 0.5 eV."}, "notes": ["Only the nearest neighbours are listed, so longer bonds may be left out.", "The remaining notes are on the crystal's structure and ground state.", "The gap in r²SCAN is typically 20 to 30% too narrow, by our tests."], "caution": "Some of these results are doubtful; see the notes after them.", "structure": {"cell": {"a": 8.818, "b": 11.051, "c": 5.355}, "sites": [["Y", "4a", 0, 0.1032, 0], ["Y", "8b", 0.1927, 0.3941, 0.0447], ["Al", "4a", 0, 0.3056, 0.5813], ["O", "4a", 0, 0.2864, 0.2539], ["O", "4a", 0, 0.4548, 0.7065], ["O", "8b", 0.153, 0.238, 0.7453], ["O", "8b", 0.1605, 0.0157, 0.2738]], "relaxed_in": "r²SCAN", "starting_structure": "a calculated one from the Materials Project"}, "values": {"host_band_gap_eV": 6.08, "stable_charges": [2, 1, 0, -1, -3], "transition_levels": [{"charges": "+2/+1", "above_valence_band_eV": 0.04, "below_conduction_band_eV": 6.04}, {"charges": "+1/0", "above_valence_band_eV": 1.25, "below_conduction_band_eV": 4.82}, {"charges": "0/-1", "above_valence_band_eV": 1.51, "below_conduction_band_eV": 4.56}, {"charges": "-1/-3", "above_valence_band_eV": 1.96, "below_conduction_band_eV": 4.12}]}, "ground_state": {"method": "r²SCAN", "program": "our DFT code", "energy_above_hull_meV_per_atom": 15, "magnetic_order": "none"}, "notes_on_the_results": {"notes": ["Charges from +3 to −3 were calculated, in a supercell of 80 atoms whose images lie 10.3 Å apart. There, at one mean-value k-point, away from Γ, VASP relaxed 72 defect structures with PBEsol, and then, with r²SCAN, the best at each charge that the defect held. A relaxation stops, often at its first step in the second functional, once it is predicted to gain under 4 meV more in the first or 8 meV in the second, and that gain is counted. One that runs out of steps may have up to 50 meV left. The size correction (after Kumagai and Oba) uses a static permittivity of 12.8 to 13.7 by axis. Of two sites it is on the one that is lowest at a charge of −3, by 0.62 eV in PBEsol. Its other charges were started only there, and on another site its levels may differ.", "VASP then ran HSE06 on seven of the defect's structures and on the perfect cell, with the atoms held. Those are the states that were stable in r²SCAN or might become so, and the hybrid hasn't tested any other charge. The valence-band top is the perfect cell's highest level, moved by r²SCAN's step from its k-point to the true top, and the gap of 6.1 eV is HSE06's by our DFT code.", "As the Fermi level rises through the gap, the defect's charge goes from +2 to +1, then 0, then −1, then −3. (+2/+1) lies 0.04 eV above the valence-band top and 6.04 eV below the conduction-band bottom. (+1/0) lies 1.25 eV above the valence-band top and 4.82 eV below the conduction-band bottom. (0/−1) lies 1.51 eV above the valence-band top and 4.56 eV below the conduction-band bottom. (−1/−3) lies 1.96 eV above the valence-band top and 4.12 eV below the conduction-band bottom. It takes more than one electron at once (negative U), and there the charge −2 lies 0.20 eV higher.", "Counting from the valence-band top, the study from r²SCAN's energies, in the same gap, has (+2/+1) at 0.50 eV; (+1/0) at 1.11 eV; (0/−1) at 1.45 eV; (−1/−2) at 1.89 eV; (−2/−3) at 1.91 eV.", "At a charge of −3, its 7 nearest O (at first 2.18 to 2.57 Å away) move about 0.2 Å outwards. At a charge of −1, its 7 nearest O (at first 2.18 to 2.57 Å away) move by up to 0.3 Å outwards and 0.5 Å inwards, and two O have formed a bond of 1.51 Å. At a charge of 0, with one unpaired electron and 92% of the atoms' spin on two O, one O atom nearby moves 1.0 Å, and then has 1 O at 1.35 Å. At a charge of +1, one O atom nearby moves 2.2 Å, into the empty site, and then has 2 O at 1.47 Å. At a charge of +2, with one unpaired electron and 68% of the atoms' spin on three O, one O atom nearby moves 2.4 Å, into the empty site, and then has 2 O at 1.43 Å.", "At a charge of 0, HSE06 leaves a force of 1.4 eV/Å, net of any in the perfect cell, on an atom, so that state might gain up to some tenths of an eV by relaxing.", "At a charge of 0 at least one starting structure didn't settle, or rearranged the whole cell, and is left out. At a charge of −1 or above, the vacancy's holes can bond the anions around it in many ways. So further starting structures brought those anions together, or moved one towards the empty site. The most promising new structures, if any, were also relaxed in r²SCAN, and count where it finds them clearly lower. A still lower one isn't ruled out. That near the valence-band top, and at so high a charge, (+2/+1) may not lie in the gap at all, given the error of the correction for the cell's size.", "In the study in r²SCAN, the last hole at a charge of +2 is bound hardly more deeply, if at all, than one that traps itself in the perfect crystal, which gains 0.62 eV with its self-interaction avoided. So it may belong or pass to the host, and that charge may not be stable. HSE06 often makes so wide a gap too narrow, by a few tenths of an eV or, in the widest, by over 2 eV, so levels may lie further from one edge or both than is given, and one just inside the true gap may be missed.", "The remaining notes are on the crystal's structure and ground state.", "Learned potentials relaxed some other structures of this formula and put them higher, and DFT didn't calculate them, so one may still be lower."]}, "run_times": {"this_property": ["Our DFT code, r²SCAN single point (20 atoms, 48 k-points): 19 s on 4 vCPUs (Intel Xeon Platinum 8488C).", "Our DFT code, HSE06 single point with band energies (20 atoms, 36 k-points, bands at 5 k-points): 1.9 min on 16 vCPUs (AMD EPYC).", "Our DFT code, r²SCAN single point with band energies (20 atoms, 90 k-points, bands at 4 k-points): 14 s on 4 vCPUs (AMD EPYC 9R45).", "Our DFT code, r²SCAN DFPT Γ-point phonons, permittivity and Born charges with their ground state (20 atoms, 48 k-points, further k-points of its own for the field's response): 39 s on 16 vCPUs (AMD EPYC).", "pydefect, finite-size charge corrections, 83 runs: 2 to 3 s each on 4 vCPUs, summing to 3.1 min.", "Its runs, timed or not, include those on the perfect crystal, and the semilocal search for the defect's structures."]}}